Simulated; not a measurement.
{"material": "amorphous Si₆₅N₂₅H₁₀ at 2.243 g/cm³", "family": "covalent amorphous films", "design": {"base": "Si", "second": "H", "second_percent": 10, "third": "N", "third_percent": 25, "fourth": null, "fourth_percent": 0, "packing": 89}, "nominal_atomic_percent": {"H": 10.0, "N": 25.0, "Si": 65.0}, "method": "Learned potentials (NEPs) cooled 6 melts of about 108 atoms (starting temperature 3100 to 3500 K) at 6.8 to 27 K/ps, at the design's density. Of several coolings of each, the amorphous one of lowest energy was annealed by the learned potential PET-MAD. The amorphous ones were 6 from NEP89. r²SCAN+rVV10 then relaxed each glass's atoms at 0 K. Springs hindered gas molecules from forming while it was hot, and where there is Si they also hinder any O from bonding to C or H. The density is an input. So fast a quench leaves far more dangling bonds than a real film has, and the composition may really crystallise or unmix. VASP then calculated the cells in r²SCAN+rVV10 at one k-point, without spin. A cell counts as relaxed if no force is over 0.15 eV/Å. A learned potential proposes how the ions follow a strain or a field, and directions in which it slides are pinned. That can leave one cell's modulus a fifth too high. The moduli are Voigt's averages, an upper bound. Neighbours are counted within 0.4 Å of the sum of their covalent radii but not across four-membered rings, and their means are over the atoms other than hydrogen. The mean bond length averages each kind of bond's median, and leaves out bonds to hydrogen. The formation energy is from the elements' crystals and molecules, whose runs had their own cutoff and k-meshes, with no correction. The electrons' responses are plain r²SCAN's. The spectrum is of independent electrons on a finer mesh, with the empty bands raised by HSE06's shift. The index is at 633 nm, from ε∞ in a finite field, with that spectrum's dispersion. A defect's absorption can pull a cell's index below √ε∞.", "check_against_measurements": {"summary": "Against measurements on deposited films, at their measured densities, this method's mean error, and its root-mean-square error in a change, were: Young's modulus 15% high and 31% (9 cases, and 4 with no value); index 31% high and 76% (10 cases, and 7 with no value); dielectric constant κ 4% low and 23% (13 cases, and 1 with no value). Over amorphous materials of all sorts, they were 1% high and 2% for 50 bond lengths, and 1% high and 13% for 53 coordination numbers. The index did no better than predicting no change. No formation energy or thermal conductivity was compared.", "properties": {"Young's modulus": {"bar": "missed, with an error in a change of 31%, against a bar of 22% and 143% for predicting no change", "least_change_taken_as_resolved": "37%"}, "dielectric constant κ": {"bar": "missed, with an error in a change of 23%, against a bar of 15% and 40% for predicting no change", "least_change_taken_as_resolved": "27%"}, "mean bond length": {"bar": "missed, with an error in a change of 2.7% among films, against a bar of 2% and 22% for predicting no change", "least_change_taken_as_resolved": "4%"}, "mean coordination number": {"bar": "missed, with an error in a change of 13% (15% among films), against a bar of 10% and 69% for predicting no change", "least_change_taken_as_resolved": "17%"}}, "failed": {"refractive index": "an error in a change of 76%, against a bar of 3.5% and 18% for predicting no change"}}, "density_g_per_cm3": {"mean": 2.243, "standard_error": 0.0, "cells": 6}, "youngs_modulus_gpa": {"mean": 116.434, "standard_error": 1.555, "cells": 6}, "refractive_index": {"mean": 3.262, "standard_error": 0.009, "cells": 2}, "static_dielectric_constant": {"mean": 12.174, "standard_error": 0.735, "cells": 2}, "mean_coordination": {"mean": 3.679, "standard_error": 0.016, "cells": 6}, "mean_bond_length_angstrom": {"mean": 2.097, "standard_error": 0.006, "cells": 6}, "formation_energy_ev_per_atom": {"mean": -0.283, "standard_error": 0.008, "cells": 6}, "pressure_gpa": {"mean": -3.298, "standard_error": 0.598, "cells": 6}, "reuss_lower_bound_on_youngs_modulus_gpa": 113.368, "neighbours": {"H": {"N": {"number": 0.108, "median_distance_angstrom": 1.018}, "Si": {"number": 0.908, "median_distance_angstrom": 1.487}}, "N": {"H": {"number": 0.043, "median_distance_angstrom": 1.018}, "Si": {"number": 2.963, "median_distance_angstrom": 1.759}}, "Si": {"H": {"number": 0.139, "median_distance_angstrom": 1.487}, "N": {"number": 1.142, "median_distance_angstrom": 1.759}, "Si": {"number": 2.657, "median_distance_angstrom": 2.387}}}, "notes_on_the_results": {"remarks": ["Cell 3 gave no response to a field. Its gap in r²SCAN is under 0.25 eV, which is too narrow for a finite field.", "Cell 4 gave no response to a field. Its ε∞ was very uneven or far too large, as a level in the gap can make it, and is left out.", "HSE06's highest filled and lowest empty levels at Γ, which may be a defect's, lie 0.75, 0.89, 0.28, 0.40 eV apart in the cells. It puts the six levels on each side of the gap 0.40 eV further apart, on average, than r²SCAN does.", "The cells' own indices are 3.272, 3.254.", "These cells' mean spectrum absorbs at the index's wavelength (α is about 100,000 cm⁻¹), so that figure is the real part."]}, "run_times": ["melt and quenches on learned NEPs in LAMMPS, and an anneal on PET-MAD-S 1.6, 6 runs (108 to 109 atoms): 2,814 to 3,683 s each on 4 vCPUs (Intel Xeon).", "r²SCAN+rVV10 relaxation in VASP, 6 runs (108 to 109 atoms): 371 to 1,136 s each on 16 vCPUs (AMD EPYC, Intel Xeon).", "r²SCAN response to a field in VASP, 3 runs (108 to 109 atoms): 1,288 to 4,168 s each on 16 vCPUs (AMD EPYC, Intel Xeon).", "r²SCAN response to a field in VASP (again, by damped steps, as the Born charges had missed their sum rule) (108 atoms): 5,479 s on 16 vCPUs (AMD EPYC).", "r²SCAN+rVV10 force constants in VASP, 3 runs (108 to 109 atoms): 709 to 889 s each on 16 vCPUs (AMD EPYC).", "r²SCAN+rVV10 elastic constants in VASP, 6 runs (108 to 109 atoms): 823 to 1,857 s each on 16 vCPUs (AMD EPYC, Intel Xeon).", "HSE06 levels in VASP, 4 runs (108 to 109 atoms): 98 to 259 s each on 16 vCPUs (AMD EPYC, Intel Xeon).", "r²SCAN optical spectrum in VASP, 4 runs (108 to 109 atoms): 497 to 1,063 s each on 16 vCPUs (AMD EPYC, Intel Xeon).", "r²SCAN response to a field in VASP, with no result: 96 s on 16 vCPUs (AMD EPYC)."]}